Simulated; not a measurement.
{"formula": "CoInTiSe3", "space_group": "P2_1/m", "property": "magnetic ordering temperature, exchange couplings and magnons", "method": {"name": "r²SCAN linear response, with a classical Monte Carlo", "program": "The DFT code and UppASD 6.0.2"}, "notes": ["These values belong to the calculated collinear order, which may well not be the real one, and another order would have others.", "The spins are turned slightly, with all the electrons free to relax, and the energy is mapped on E = −Σ J e·e over pairs of unit vectors, so a positive J favours parallel spins.", "The model leaves out anisotropy, which can hold a collinear order against a small gain.", "The Curie–Weiss temperature is much rougher than an ordering temperature, and can have the wrong sign where couplings compete.", "A coupling's neighbours are the number of such pairs that an atom of its first site has, on average.", "With the same couplings, quantum spins S would have mean-field and Curie–Weiss temperatures (S + 1)/S times as large as these classical ones.", "The remaining notes are on the crystal's structure and ground state.", "r²SCAN's large moments can open a gap in a chalcogenide or pnictide of Fe, Co or Ni that is really a metal, as FeSe is, though a real gap may also be over twice as wide.", "r²SCAN can choose the wrong magnetic order, or give one to a crystal that really has none.", "r²SCAN puts the magnetic metals Cr, Fe and Co too low in energy beside many of their compounds, so this crystal's energy above the hull may be too high."], "caution": "Some of these results are doubtful; see the notes after them.", "structure": {"cell": {"a": 8.053, "b": 3.647, "c": 10.291, "beta": 114.52}, "sites": [["Co", "2e", 0.0723, 0.25, 0.112], ["In", "2e", 0.3124, 0.25, 0.7784], ["Ti", "2e", 0.7116, 0.25, 0.6719], ["Se", "2e", 0.0756, 0.25, 0.3424], ["Se", "2e", 0.5496, 0.25, 0.3849], ["Se", "2e", 0.7579, 0.25, 0.9284]], "relaxed_in": "r²SCAN", "starting_structure": "a calculated one from the Alexandria database"}, "values": {"neel_temperature_K": null, "mean_field_temperature_K": null, "curie_weiss_temperature_K": -234, "model_keeps_the_order": false, "magnon_bandwidth_meV": null, "mean_spins_with_what_they_induce_μB": {"Co": 1.78}, "chief_couplings": [{"pair": "Co–Co", "distance_Å": 2.79, "neighbours": 2, "spins": "75% opposed", "J_meV": -23.1}, {"pair": "Co–Co", "distance_Å": 3.65, "neighbours": 1, "spins": "opposed", "J_meV": -14.7}, {"pair": "Co–Co", "distance_Å": 3.65, "neighbours": 1, "spins": "parallel", "J_meV": -5.7}, {"pair": "Co–Co", "distance_Å": 5.86, "neighbours": 0.5, "spins": "parallel", "J_meV": 4.8}, {"pair": "Co–Co", "distance_Å": 5.86, "neighbours": 1.5, "spins": "33% opposed", "J_meV": 2.9}, {"pair": "Co–Co", "distance_Å": 8.72, "neighbours": 4, "spins": "half opposed", "J_meV": {"from": -0.18, "to": 0.04}}]}, "ground_state": {"method": "r²SCAN", "program": "dft", "energy_above_hull_meV_per_atom": 94, "magnetic_order": "antiferromagnetic"}, "notes_on_the_results": {"notes": ["In this calculation it is an insulator. The moment on Ti (0.17 μB) counts as induced, and not as a spin. Induced moments are by Hirshfeld's partitioning.", "All of one atom's couplings add up to: Co +33.0 meV. In such a sum each counts as positive where it favours this order. The model fades them out between 7 and 14 Å, and each sum is of the faded ones, though the chief couplings are given whole. Pairs that the crystal's symmetry relates have different couplings in this order, which no Heisenberg model on a rigid lattice would give. One cause may be that the order strains the cell, so that the pairs' lengths differ from those listed by up to 0.03 Å. The couplings are therefore averaged, and then add up to: Co +25.4 meV. In the model, parallel spins lie 43 meV per spin above this order, with the structure held.", "Cooled in UppASD, the model ends in a spiral or canted state, 7.3 meV per spin below this order. That gain is 36.7% of the cooled state's energy. In that state the Co–Co pairs at 2.79 Å that are opposed in this order have a mean cosine of −0.50, and the Co–Co pairs at 2.79 Å that are parallel in this order have a mean cosine of −0.50. That is for the averaged couplings. With those that were calculated, a small turn lowers this order's energy markedly, so a canted state or another order may lie lower.", "In a classical Monte Carlo (UppASD) the cooled state orders at 19 K, against 155 K in mean field. Since that state isn't the collinear order that was calculated, neither of its temperatures is given as a value. Couplings from small turns may not hold so far from the calculated order, so they suggest only that turning some spins would lower it. Its couplings of over a twentieth of the strongest join the spins only into chains. The Monte Carlo's figure then rests on what little holds the order together, and on the shape of the sample that was simulated, so it isn't given as a value. Whether and where the real crystal orders would also depend on quantum fluctuations and on the anisotropy, which is left out.", "The response is on a k-mesh of 36 points, with a smearing of 0.05 eV.", "The remaining notes are on the crystal's structure and ground state.", "The crystal's relaxation moved far from the starting structure.", "In its magnetic order, a distortion shifts atoms by up to 0.02 Å, which is averaged out in the structure that is given."]}, "run_times": {"this_property": ["r²SCAN single point (48 atoms, 18 k-points, spin-polarised, light settings): 25 s on 16 vCPUs (AMD EPYC).", "r²SCAN single point with exchange couplings (48 atoms, 36 k-points, spin-polarised): 9.2 min on 60 vCPUs (Intel Xeon).", "UppASD, classical Heisenberg Monte Carlo temperature scan with the model's ground state (8 spins and 328 couplings per cell, supercells of some thousands of spins): 2.9 min on 2 vCPUs (AMD EPYC).", "Together these used 9.4 vCPU-hours."]}}